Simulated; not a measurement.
{"formula": "RbTlBr2Cl", "space_group": "I4/mcm", "property": "band gap", "method": {"name": "HSE06, without phonons or spin–orbit coupling, but for the values that name the coupling", "program": "dft", "known_error": "In our tests HSE06 closed several narrow gaps, of up to 0.3 eV, and an optical one of 0.75 eV. A zero can also be false where the real crystal has a lower symmetry."}, "notes": ["The calculation keeps the crystal's symmetry, so it could miss a gap that needs orbitals or charges to order, or atoms to pair."], "caution": "The crystal's structure or ground state is in some doubt; see the notes after the results.", "values": {"band_gap_eV": 0.0, "band_gap_with_spin_orbit_eV": 0.0}, "structure": {"cell": {"a": 7.94, "c": 11.058}, "sites": [["Rb", "4b", 0, 0.5, 0.25], ["Tl", "4c", 0, 0, 0], ["Br", "8h", 0.1943, 0.6943, 0], ["Cl", "4a", 0, 0, 0.25]], "relaxed_in": "r²SCAN+rVV10", "starting_structure": "a calculated one from the Alexandria database"}, "ground_state": {"method": "r²SCAN+rVV10", "program": "dft", "energy_above_hull_meV_per_atom": 67, "band_gap_eV": 0.0, "band_gap_with_spin_orbit_eV": 0.0, "magnetic_order": "none"}, "notes_on_the_results": {"notes": ["The valence and conduction bands overlap, by at least 0.59 eV.", "When HSE06 is made self-consistent with spin–orbit coupling, any gap is still under 0.05 eV.", "The remaining notes are on the crystal's structure and ground state.", "In our runs, under 1% of the halogen-rich crystals that began from a measured structure were metals without moments. So the real crystal may distort, split its valences or take moments, and have a gap, though HSE06 seldom opened one in such a metal's own structure."]}, "run_times": {"this_property": ["HSE06 single point with band energies (10 atoms, 75 k-points, bands at 9 k-points): 39 s on 16 vCPUs (Intel Xeon).", "HSE06+SOC single point with band energies (10 atoms, 75 k-points, bands at 3 k-points): 3.3 min on 32 vCPUs (Intel Xeon).", "Together these used 2.0 vCPU-hours."]}}